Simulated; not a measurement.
{"series": "Ni(cyclo[C(CHCH3)CHCHCHCH])(EtCp)* → Ni(EtCp)* + cyclo[C(CHCH3)CHCHCHCH]* (EtCp is ethylcyclopentadienyl, C7H9), on the clean faces of conductors", "what_changes": "the face", "about": "These values are gathered from the members' own records, and the series may have further members that aren't given here. A pair of members is compared in the methods that have both. The methods disagree on it if two put it in opposite orders, each by more than any stated margin, and it's otherwise too close to tell if one is within that margin. Signs are counted likewise. A percentage is null where the mean size is within the margin. Agreement between methods doesn't show that they're right.", "quantities": [{"quantity": "the reaction's energy, in eV", "methods_and_checks": ["Plane-wave PAW DFT. rev-vdW-DF2 made the structures and vibrations, from starts that learned potentials proposed, and r²SCAN+rVV10, optB88-vdW and RPBE are single points on those structures. optB88-vdW is close kin to rev-vdW-DF2, so their agreement shows little, and RPBE has no dispersion, so it binds large fragments too weakly. A star marks what is adsorbed. Each fragment is alone in its cell on a clean face, where a film that grows is crowded and rough. Energies are electronic, with no zero-point energy unless they say so. Against 9 binding energies of H, O and small molecules on Ru, Rh and Ir, derived from measurements, the mean absolute error was 0.33 eV (29% of the mean size) in rev-vdW-DF2, 0.49 (43%) in r²SCAN+rVV10, 0.33 (29%) in optB88-vdW and 0.29 (25%) in RPBE. In rev-vdW-DF2, all of them were too strong. RPBE's error is mostly that of NH₃ and two alkanes, which it binds too weakly or not at all. In rev-vdW-DF2, 7 differences between them of over 0.2 eV (0.61 on average) were 25% off, and 100% had the right sign. So rev-vdW-DF2 missed our pass mark (0.2 eV and 25%, with differences under 50% off and 85% right in sign). Trends between faces are barely tested. No measured case had a halogen, a precursor or a large ligand, or was on Mo or a compound. In all 26 whole reactions that were checked against tabulated enthalpies (of metal halides, carbonyls and RuO₄), all four methods put the way from the gaseous precursor to the film too far uphill, by a mean 1.6 to 1.9 eV a molecule (47% to 57% of the mean size). Their spread doesn't show this error, and how it's shared among the steps is unknown."], "members": [{"member": "Ni(111)", "note": "Ni(cyclo[C(CHCH3)CHCHCHCH])(EtCp)* changes the cell's moment by -3.1 μB in rev-vdW-DF2, but by -0.6 in r²SCAN+rVV10, so their magnetic states may differ. Ni(cyclo[C(CHCH3)CHCHCHCH])(EtCp)* has a ring that lies on the slab, and holds its Ni by only one carbon, so it's well on the way to splitting.", "rev-vdW-DF2": -0.31, "r²SCAN+rVV10": -0.16}, {"member": "NiAl(100)", "note": "Ni(cyclo[C(CHCH3)CHCHCHCH])(EtCp)* is 0.38 eV higher in rev-vdW-DF2 in the lowest pose found with no bond past the usual limit.", "rev-vdW-DF2": -0.78, "r²SCAN+rVV10": -0.87, "optB88-vdW": -0.7}, {"member": "NiAl(110)", "note": "Ni(cyclo[C(CHCH3)CHCHCHCH])(EtCp)* has a ring that lies on the slab, and holds its Ni by only one carbon, so it's well on the way to splitting.", "rev-vdW-DF2": -1.13, "r²SCAN+rVV10": -1.12, "optB88-vdW": -1.16}, {"member": "NiSi(010)", "note": "Ni(cyclo[C(CHCH3)CHCHCHCH])(EtCp)* has a ring that lies on the slab, and holds its Ni by only one carbon, so it's well on the way to splitting. ", "rev-vdW-DF2": -1.64, "r²SCAN+rVV10": -1.77, "optB88-vdW": -1.47}, {"member": "NiSi(111)", "rev-vdW-DF2": -1.09, "r²SCAN+rVV10": -1.11, "optB88-vdW": -1.11}, {"member": "NiSi₂(111)", "rev-vdW-DF2": -0.72, "r²SCAN+rVV10": -0.71, "optB88-vdW": -0.6}, {"member": "Ni₂Al₃(10-11)", "rev-vdW-DF2": -0.95, "r²SCAN+rVV10": -1.16, "optB88-vdW": -0.86}, {"member": "δ-Ni₂Si(100)", "note": "Ni(cyclo[C(CHCH3)CHCHCHCH])(EtCp)* has a ring that lies on the slab, and holds its Ni by only one carbon, so it's well on the way to splitting.", "rev-vdW-DF2": -0.22, "r²SCAN+rVV10": -0.23, "optB88-vdW": -0.23}]}, {"quantity": "the barrier, as the rise from the reactants to the highest of them, the top and the products, in eV"}]}